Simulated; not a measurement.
{"formula": "VRu2Pd", "space_group": "P4/mmm", "property": "Bader charges", "method": {"name": "r²SCAN, with Bader's analysis of the density", "program": "our DFT code", "known_error": "In our tests on over 100 crystals, our DFT code's and VASP's mean charges of an element differed by 0.01 e in the median, and by about 0.3 e at most, in perchlorates, where our DFT code's match a calculation with all the electrons."}, "notes": ["A Bader charge is not an oxidation state: in a salt it's usually smaller, and in an alloy it also counts how the atoms share the space.", "Our own script averages the atoms' charges, and gives any maximum of the density on a bond between two like atoms of a non-metal or metalloid to those atoms.", "Electrons between the atoms, as in an electride, count as an atom's unless the density has a maximum there."], "structure": {"cell": {"a": 3.812, "c": 3.751}, "sites": [["V", "1a", 0, 0, 0], ["Ru", "2e", 0, 0.5, 0.5], ["Pd", "1c", 0.5, 0.5, 0]], "relaxed_in": "r²SCAN", "starting_structure": "a calculated one from the Alexandria database"}, "values": {"mean_charges_e": {"V": 1.22, "Ru": -0.31, "Pd": -0.6}, "mean_basin_volumes_Å3": {"V": 9.3, "Ru": 15.1, "Pd": 15.0}}, "ground_state": {"method": "r²SCAN", "program": "our DFT code", "energy_above_hull_meV_per_atom": 110, "magnetic_order": "none"}, "run_times": {"this_property": ["Our DFT code, r²SCAN single point with Bader charges (4 atoms, 3,920 k-points): 29 s on 4 vCPUs (Intel Xeon)."]}}